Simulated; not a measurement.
{"formula": "Cs2MoO4", "space_group": "Pnma", "property": "lattice thermal conductivity", "of": {"temperature_K": 300}, "method": {"name": "the phonons' Boltzmann equation with three-phonon, four-phonon and isotope scattering, and wave-like tunnelling between branches, on forces from r²SCAN", "program": "The DFT code, phono3py 4.13 and FourPhonon 1.3, with our own scripts for the force constants", "known_error": "In our tests near 300 K, some in PBEsol, crystals that were too anharmonic for this method or had imaginary modes came out at 0.3 to 4 times the measured value."}, "notes": ["The crystal is taken as perfectly ordered, and any mixing of its elements on one kind of site, as in a solid solution, would usually lower the conductivity, and greatly if their masses differ widely.", "An element's sites are numbered in the order in which the structure lists them.", "Wavevectors q are in the reciprocal axes of the conventional cell.", "The remaining notes are on the crystal's structure and ground state.", "In a wide-gap oxide of Ti, V, Nb, Ta, Mo or W, the gap in r²SCAN is typically 0 to 15% below the measured edge of absorption, by our tests."], "caution": "Some of these results are doubtful; see the notes after them.", "structure": {"cell": {"a": 8.543, "b": 6.539, "c": 11.626}, "sites": [["Cs", "4c", 0.0101, 0.25, 0.2058], ["Cs", "4c", 0.3299, 0.25, 0.9152], ["Mo", "4c", 0.2745, 0.25, 0.5785], ["O", "4c", 0.206, 0.25, 0.4344], ["O", "4c", 0.4811, 0.25, 0.5811], ["O", "8d", 0.2028, 0.0281, 0.6482]], "relaxed_in": "r²SCAN", "starting_structure": "a calculated one from the Materials Project"}, "values": {"conductivity_W_per_m_K": null}, "ground_state": {"method": "r²SCAN", "program": "dft", "energy_above_hull_meV_per_atom": 0, "magnetic_order": "none"}, "notes_on_the_results": {"notes": ["The conductivity isn't settled, since at 300 K the calculated widths of its phonons are on average 64.9% of their frequencies, counting none as over 100%, and we trust this perturbation theory only up to 8%. Without four-phonon scattering, whose calculated rates are unsure once they are so high, the mean width would be 9.3%. The fitted force constants give no imaginary phonon.", "The solution itself came to 0.51 W/(m K), as a mean over directions. That and the figures below may be far off, and count as no values. In our tests, crystals that were too anharmonic mostly came out at 0.4 to 0.9 times their measured conductivities, but CuI at 4 times. The force constants were fitted to the forces in 50 randomly displaced supercells, with Born charges found by perturbation theory with r²SCAN.", "By direction, the solution came to 0.50 W/(m K) along a, 0.56 along b and 0.48 along c.", "The heat capacity is 1.46 MJ/(m³ K). In displacements as large as classical thermal motion's, the cubic forces are 17% of the harmonic ones. The strongest bonds set that figure, which says little of a loosely held atom. Over all the modes, most of which carry little heat, the phonons' widths are on average 64.9% of their frequencies, and would be 9.3% without four-phonon scattering. Four-phonon collisions make 77% of the scattering of those that carry the heat.", "Half of the heat is carried by phonons below 28 cm⁻¹, and nine tenths below 333, in a spectrum that reaches 907 and whose widest gap runs from 344 to 824. Half is carried by free paths of over 0.39 nm, in modes that hold 0.91% of the heat capacity. Half is carried by phonons that are faster than 1.3 km/s, and half by those that live longer than 0.48 ps. These medians follow whichever modes still carry the heat, so more scattering can raise them.", "By frequency, in steps of 50 cm⁻¹ from zero, the shares of the heat are 67, 10, 4, 0, 0, 0 and 17%, with 2% above 350. By branch, counted from the lowest at each wavevector, the first 6 carry 8, 24, 3, 22, 4 and 2%, and the other 78 together 39%.", "These are the 8 modes with the largest shares of the heat on this mesh of 175 wavevectors, each with its number of equivalent wavevectors, its frequency, speed and lifetime, and their joint share: branch 2 at q = (1/5, 0, 0), ×2, 13 cm⁻¹, 1.6 km/s, 7.5 ps, 12.6%; branch 4 at q = (0, 0, 1/5), ×2, 16 cm⁻¹, 2.6 km/s, 2.7 ps, 8.2%; branch 4 at q = (1/5, 0, 0), ×2, 24 cm⁻¹, 2.9 km/s, 1.4 ps, 7.8%; branch 4 at q = (1/5, 0, 1/5), ×4, 28 cm⁻¹, 2.0 km/s, 0.99 ps, 4.1%; branch 2 at q = (1/5, 0, 1/5), ×4, 16 cm⁻¹, 1.6 km/s, 1.2 ps, 3.0%; branch 2 at q = (0, 0, 1/5), ×2, 9 cm⁻¹, 1.6 km/s, 1.4 ps, 1.5%; branch 2 at q = (0, 1/7, 0), ×2, 11 cm⁻¹, 1.4 km/s, 1.1 ps, 1.3%; branch 2 at q = (1/5, 1/7, 0), ×4, 17 cm⁻¹, 1.6 km/s, 0.49 ps, 1.3%. The modes nearest Γ also stand for the longer waves that the mesh misses, so their shares, and those of the lowest frequencies, depend on the mesh. The four-phonon rates are sampled at random, so the lifetime and share of a mode that is scattered mostly that way can be far off.", "It would be 36% higher without four-phonon scattering, the same with one isotope of each element, and the same by relaxation times, which treat every collision as resisting the flow. Tunnelling between modes gives 96% of it, or 0.49 W/(m K), which is left out of the shares of the heat above. In grains of 100 nm, whose walls scatter every phonon, it is 0.51 W/(m K), or 100% as much. That includes 0.49 W/(m K) of tunnelling, which was calculated again with the walls' scattering added to the modes' widths. Of the heat in those grains, tunnelling aside, half is carried below 28 cm⁻¹ and nine tenths below 333, and the lowest three branches carry 34%. With tunnelling, the conductivity within such a grain is 0.50 W/(m K) along a, 0.56 along b and 0.48 along c. Tunnelling isn't calculated again for the mean values without four-phonon scattering and with one isotope of each element, but is held at 0.49 W/(m K).", "By the fitted force constants, the lowest optical mode at Γ is 17 cm⁻¹, moving the atoms mostly along b, with 52% of its kinetic energy on Cs (29% on Cs2 and 23% on Cs1), 36% on O (24% on O2 and 11% on O3) and 12% on Mo; and the lowest mode of the waves that double the cell, at q = (0, 0, 1/2), is 9 cm⁻¹, moving the atoms mostly along b, with 56% of its kinetic energy on Cs (29% on Cs2 and 28% on Cs1), 23% on O (11% on O3 and 11% on O2) and 20% on Mo. Under 40 cm⁻¹ the fit can be off by tens of cm⁻¹, and can hide a weak instability. A mode can be low because its atoms are heavy, so these shares needn't show which atom is held most loosely.", "At 300 K its phonons are strongly damped. Heat then also shifts their frequencies, which is left out, and can change the value by a third or more. The widths and the four-phonon share may be too high, and the conductivity too low, since the crystal has stiff bonds, with phonons up to 907 cm⁻¹, and where such bonds swing, as in a molecular ion, this method can overstate four-phonon scattering.", "A separate calculation of its harmonic spectrum, by frozen waves, found no imaginary mode at its own wavevectors."]}, "run_times": {"this_property": ["Drawing of randomly displaced supercells: 3 s on 4 vCPUs (AMD EPYC).", "r²SCAN single point, 54 runs: from 9 s (84 atoms, 2 k-points) to 43 s (140 atoms, 4 k-points) on 16 vCPUs (AMD EPYC), summing to 19 min.", "r²SCAN DFPT permittivity and Born charges with their ground state (28 atoms, 18 k-points, further k-points of its own for the field's response): 23 s on 16 vCPUs (AMD EPYC).", "phono3py and FourPhonon, phonon Boltzmann transport with three-phonon scattering and randomly sampled four-phonon processes, after a fit of force constants to given forces (28 atoms, 175 three-phonon q-points): 4.7 min on 16 vCPUs (AMD EPYC).", "Together these used 6.3 vCPU-hours."]}}